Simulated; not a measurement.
{"formula": "Y2Si(PO4)2(P2O7)", "space_group": "P2_12_12", "property": "second-order optical susceptibility", "method": {"name": "r²SCAN perturbation theory to third order, for the electrons at low frequency with the ions held", "program": "The DFT code, with our own scripts for the figures over directions", "known_error": "In our tests on 17 crystals with gaps over 1.5 eV in r²SCAN, a main entry was typically 15% from the one measured with infrared light and at worst 3 times it, in NaNO₂, and small entries were far rougher."}, "notes": ["The response has local fields but no excitons, and keeps r²SCAN's own gap, which is about 6.5 eV on its k-mesh, though a mesh can miss the band edges.", "d is half of χ⁽²⁾, in Voigt's notation with x, y and z along a, b and c. Symmetry, and Kleinman's at low frequency, gives the entries that aren't listed, and all change sign in the inverted crystal.", "A powder's d is Kurtz and Perry's root mean square over orientations, which ignores phase matching. The largest d is a size, without its sign.", "Miller's ratio is the powder's d over the cube of the mean linear susceptibility.", "The remaining notes are on the crystal's structure and ground state.", "The gap in r²SCAN is typically 20 to 30% too narrow, by our tests."], "values": {"powder_d_pm_per_V": 0.17, "largest_d_with_pump_and_harmonic_polarised_alike_pm_per_V": 0.23, "light_polarised_for_that_d": "at θ = 55° from z and φ = 45° from x", "d_pm_per_V": {"d14": 0.2}, "refractive_indices_for_light_polarised": {"along a": 1.571, "along b": 1.585, "along c": 1.597}, "miller_ratio_pm_per_V": 0.048}, "structure": {"cell": {"a": 7.008, "b": 16.356, "c": 5.461}, "sites": [["Y", "4c", 0.0938, 0.2837, 0.1324], ["Si", "2a", 0, 0, 0.5374], ["P", "4c", 0.088, 0.1692, 0.686], ["P", "4c", 0.1349, 0.4273, 0.6507], ["O", "2b", 0, 0.5, 0.5707], ["O", "4c", 0.0717, 0.0726, 0.7176], ["O", "4c", 0.0773, 0.7922, 0.8308], ["O", "4c", 0.0871, 0.1856, 0.4153], ["O", "4c", 0.093, 0.3981, 0.9033], ["O", "4c", 0.1226, 0.3656, 0.4512], ["O", "4c", 0.1645, 0.97, 0.3504], ["O", "4c", 0.2354, 0.6986, 0.1749]], "relaxed_in": "r²SCAN", "starting_structure": "a calculated one from the Materials Project"}, "ground_state": {"method": "r²SCAN", "program": "dft", "energy_above_hull_meV_per_atom": 11, "magnetic_order": "none"}, "run_times": {"this_property": ["r²SCAN DFPT Raman tensors and χ⁽²⁾ with their ground state (44 atoms, 9 k-points, 24-point k-mesh for the density and further k-points of its own for the field's response): 3.8 min on 16 vCPUs (Intel Xeon)."]}}